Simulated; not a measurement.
{"material": "Pm-3n V₃Ge(100) on Ccce AuSn₄(010)", "family": "joints between two conductors", "design": {"substrate": "AuSn4", "film": "V3Ge", "fit": 1}, "method": "One abrupt interface between two stoichiometric slabs in vacuum, at 0 K, with the film strained to the substrate. Indices are on the axes of each space group's standard setting. Each crystal was relaxed beforehand in r²SCAN+rVV10 in VASP. The learned potential PET-MAD ranked its faces and endings, and with D3 chose the arrangement, and but for magnetic metals and some other magnets set the film's thinning and inner displacements and each slab's far face, which DFT holds as they are. r²SCAN+rVV10 in our DFT code (PAW, 480 eV, dipole correction) relaxed up to 6 Å on each side of the interface, and the same atoms of each slab alone, for up to three pairs of endings. The values are those of the pair with the highest work of separation less the cost of its two cuts, which is the potential's less what the bare slabs gain in DFT.", "check_against_measurements": {"summary": "The works were compared with published values for 30 pairs. The 6 pairs of solid elements, whose values rest on estimated surface energies, were 0.27 J/m² off (root mean square), but the 24 of a metal on a carbide, nitride or boride, mostly measured as liquid drops and then raised by 28% (the median by which the solid metals' calculated surface energies exceed their liquids' measured surface tensions), were 1.3 J/m² too high on average, and their differences hardly beat predicting none (1.15 against 1.26 J/m²). The work functions of 41 faces, nearly all of elements, were 0.31 eV off, and 0.11 eV too low on average. Works between other compounds, and the distance, are unchecked. About a fifth of the library was added after this comparison: most of its magnets, ordered alloys and semimetals, every crystal of over 24 atoms, and those with Pr, Nd or a noble gas.", "properties": {"work of separation": {"bar": "missed, with an error in a change of 1.18 J/m², against a bar of 0.45 and 1.44 for predicting no change", "least_change_taken_as_resolved": "1.45 J/m²"}, "contact potential": {"bar": "missed, with an error in a change of 0.41 eV, against a bar of 0.30 and 0.82 for predicting no change", "least_change_taken_as_resolved": "0.45 eV"}}}, "warnings": ["V₃Ge is taken to have no magnetic order, and so has no spin here, whether or not r²SCAN would give it a moment.", "Nothing tests how far the two crystals would react in time, or whether this interface could be grown. Other faces, endings or oxygen contents can give very different values."], "caution": "Some of these results are doubtful; see the notes after them.", "substrate": {"formula": "AuSn4", "space_group": "Ccce", "lattice_lengths_A": [6.533, 11.803, 6.516], "face": "(010)", "cells_in_the_ending": 1, "outer_planes_before_relaxing": "Au, Sn₄ at 1.5 Å (the cut goes through a plane of Au₂, and leaves it partly filled, with Au)", "on_the_relaxed_bare_face": "each element's outermost atom lies at a depth of 0.0 Å for Au and 0.4 Å for Sn", "bare_work_function_eV": 4.36}, "film": {"formula": "V3Ge", "space_group": "Pm-3n", "lattice_lengths_A": [4.73, 4.73, 4.73], "face": "(100)", "cells_in_the_ending": 1, "outer_planes_before_relaxing": "V, V₂Ge at 1.2 Å, V at 2.4 Å", "on_the_relaxed_bare_face": "each element's outermost atom lies at a depth of 0.0 Å for V and 1.1 Å for Ge", "note": "The lattice lengths are the unstrained crystal's, and the bare levels the strained film's.", "bare_work_function_eV": 3.66}, "fit": "2 cells of V₃Ge(100) on 1 of AuSn₄(010), with [01-1] along [001], in 42.6 Å² and 60 atoms; the film is strained by −2.3% and −2.6% in the plane and +2.0% along its normal", "values": {"work_of_separation_J_per_m2": 2.43, "shortest_distance_across_A": 2.69, "contact_potential_eV": -0.7}, "standard_errors": {}, "definitions": {"work_of_separation_J_per_m2": "The energy to part the interface into two relaxed slabs, with the film still strained.", "shortest_distance_across_A": "The shortest distance between an atom of the substrate and one of the film.", "contact_potential_eV": "The film's work function less the substrate's, on the bare faces that join."}, "search": ["the learned potential PET-MAD, with D3's dispersion, relaxed 32 placings of 2 pairs of endings, and has a work of separation of 2.63 J/m² for this one", "AuSn₄ ends, before relaxing and in one cell of its face, in Au, Sn₄ at 1.5 Å (the cut goes through a plane of Au₂, and leaves it partly filled, with Au)", "V₃Ge ends, before relaxing and in one cell of its face, in V, V₂Ge at 1.2 Å, V at 2.4 Å"], "other_endings": ["in the same DFT with V₃Ge ending in V₂Ge, V at 1.2 Å, V₂Ge at 2.4 Å, which ranks 0.31 J/m² behind: contact potential −0.14 eV and work of separation 2.10 J/m², with a bare work function of 4.22 eV for V₃Ge and V–Sn nearest across (its joined cell's furthest atom, of Au, moved 1.92 Å; less sure, for a rearranged joined cell)"], "bonding": "shortest distance across 2.69 Å (V–Sn, the film's atom first); contacts within 1.17 times their covalent radii and 0.7 Å of both atoms' shortest: V–Sn 28.2 per nm² at 2.69–3.35 Å, Ge–Au 2.3 per nm² at 2.69 Å, V–Au 9.4 per nm² at 2.73–2.84 Å, Ge–Sn 2.3 per nm² at 2.82 Å", "structure": {"cell_A": [[6.516, 0.0, 0.0], [0.0, 6.533, 0.0], [0.0, 0.0, 35.84]], "symbols": "Au Sn Sn Sn Sn Sn Sn Sn Sn Au Au Sn Sn Sn Sn Sn Sn Sn Sn Au V V Ge V V V Ge V V V Ge V V V Ge V V V Ge V V V Ge V V V Ge V V V Ge V V V Ge V V V Ge V", "substrate_atoms": 20, "positions_from_the_learned_potential_A": [[6.51, 6.52, 6.95], [4.7, 4.67, 7.39], [1.81, 1.85, 7.39], [4.66, 1.82, 7.33], [1.85, 4.7, 7.33], [5.44, 5.46, 10.19], [1.08, 1.08, 10.19], [4.33, 2.19, 10.22], [2.18, 4.35, 10.22], [0.0, 3.27, 11.75], [3.26, 0.0, 11.75], [5.27, 1.13, 13.21], [0.02, 5.01, 13.85], [2.93, 5.25, 14.23], [1.67, 1.67, 13.46], [4.03, 2.7, 15.23], [6.0, 4.37, 16.68], [3.51, 0.05, 16.78], [0.3, 1.13, 16.61], [2.06, 3.22, 17.03], [2.19, 1.4, 28.82], [0.36, 3.24, 28.82], [2.9, 3.95, 28.89], [4.54, 2.32, 27.8], [2.1, 3.15, 26.51], [3.71, 4.76, 26.52], [2.91, 0.69, 26.46], [4.54, 2.32, 25.34], [2.11, 1.49, 24.12], [0.45, 3.15, 24.13], [2.91, 3.96, 24.12], [4.54, 2.32, 22.92], [2.1, 3.15, 21.74], [3.72, 4.77, 21.77], [2.9, 0.7, 21.75], [4.54, 2.32, 20.44], [2.14, 1.44, 19.27], [0.42, 3.16, 19.3], [2.96, 3.97, 19.41], [4.53, 2.33, 18.02], [5.45, 4.67, 28.82], [3.62, 6.5, 28.82], [6.16, 0.69, 28.89], [1.28, 5.58, 27.8], [5.36, 6.41, 26.51], [0.45, 1.5, 26.52], [6.16, 3.95, 26.46], [1.28, 5.59, 25.34], [5.37, 4.76, 24.12], [3.7, 6.42, 24.13], [6.16, 0.69, 24.12], [1.27, 5.58, 22.93], [5.36, 6.41, 21.75], [0.45, 1.49, 21.72], [6.16, 3.95, 21.73], [1.28, 5.58, 20.48], [5.4, 4.74, 19.34], [3.7, 6.44, 19.47], [6.15, 0.68, 19.37], [1.36, 5.62, 18.19]], "relaxed_positions_A": [[6.51, 6.52, 6.95], [4.7, 4.67, 7.39], [1.81, 1.85, 7.39], [4.66, 1.82, 7.33], [1.85, 4.7, 7.33], [5.44, 5.46, 10.19], [1.08, 1.08, 10.19], [4.33, 2.19, 10.22], [2.18, 4.35, 10.22], [0.0, 3.27, 11.75], [3.26, 0.0, 11.75], [5.25, 1.17, 13.21], [-0.07, 5.02, 13.82], [2.79, 5.33, 14.18], [1.7, 1.73, 13.38], [3.99, 2.84, 15.18], [6.08, 4.28, 16.7], [3.35, 0.2, 16.75], [0.19, 1.06, 16.68], [2.06, 3.12, 17.09], [2.2, 1.38, 28.89], [0.36, 3.22, 28.89], [2.91, 3.94, 28.96], [4.54, 2.3, 27.86], [2.11, 3.13, 26.58], [3.71, 4.75, 26.58], [2.91, 0.67, 26.52], [4.54, 2.31, 25.4], [2.11, 1.47, 24.19], [0.45, 3.14, 24.19], [2.91, 3.94, 24.19], [4.54, 2.31, 22.99], [2.11, 3.13, 21.8], [3.72, 4.75, 21.83], [2.91, 0.68, 21.81], [4.55, 2.3, 20.49], [2.15, 1.43, 19.37], [0.43, 3.15, 19.38], [2.96, 3.95, 19.5], [4.51, 2.36, 18.03], [5.46, 4.65, 28.89], [3.62, 6.49, 28.89], [6.16, 0.67, 28.96], [1.28, 5.57, 27.86], [5.36, 6.4, 26.58], [0.45, 1.48, 26.58], [6.17, 3.94, 26.52], [1.28, 5.57, 25.4], [5.37, 4.74, 24.19], [3.71, 6.4, 24.19], [6.17, 0.67, 24.19], [1.28, 5.57, 22.99], [5.36, 6.4, 21.8], [0.45, 1.48, 21.78], [6.17, 3.93, 21.79], [1.28, 5.56, 20.54], [5.41, 4.72, 19.4], [3.69, 6.43, 19.48], [6.16, 0.66, 19.43], [1.37, 5.55, 18.23]], "largest_force_eV_per_A": 0.059}, "notes_on_the_results": {"warnings": ["The joined cell has rearranged, moving an atom of Sn in AuSn₄ by 2.1 Å, and another search could end elsewhere.", "In the joined cell, through much of the slab of AuSn₄, some distances between neighbours have changed by about 0.7 Å beyond any strain, so it may no longer have the structure that is named."]}, "run_times": ["structure search with the learned potential PET-MAD and D3 (60 atoms): 186 s on 16 vCPUs (Intel Xeon).", "r²SCAN+rVV10 relaxation of a slab in our DFT code, 5 runs (20 to 60 atoms): 40 to 314 s each on 16 vCPUs (Intel Xeon).", "r²SCAN+rVV10 single point of a slab in our DFT code, 5 runs (20 to 60 atoms): 33 to 193 s each on 16 vCPUs (Intel Xeon)."]}